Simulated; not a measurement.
{"material": "amorphous SiO₂/largely crystalline HfO₂ with an oxide layer of 50% Ca and 50% Mg, at 10.9×10¹⁴ cations/cm²", "family": "thinner and thicker dipole layers between amorphous silica and largely crystalline hafnia", "design": {"dopant": "Ca", "codopant": "Mg", "share": 50, "cations": 12}, "added_cations_1e14_per_cm2": {"Ca": 5.44, "Mg": 5.44}, "method": "Learned potentials made this structure. NEP89 quenched the two films, and PET-MAD relaxed them, and then, with every mass set to 25 u, melted the middle of the stack at 5000 K, held it at 3200 K for 4.5 ps, cooled it to 1400 K in 9 ps and then to 100 K, and relaxed it. r²SCAN at 500 eV (PAW, Γ point, dipole correction) then relaxed it for up to 12 steps, towards 0.12 eV/Å. Atoms tagged 0 stayed where the potentials put them, and those tagged 2 moved as one body. The undoped stacks' and crystalline oxides' values were calculated beforehand in the DFT code, with the same PAW files. A threshold shift is the vacuum step of a blank, which is the same stack with a layer of HfO₂, less this stack's. The blank's layer has as many cations as this one. What HSE06 adds to the blank is taken from a blank with eight. No cell was tested for whether bonds still join the silica to the hafnia.", "check_against_measurements": "At this dose the method failed its check. With La, Al and Y, mean shifts from the blank were 0.37 V off, where predicting no shift gives 0.29, though the three came out in the measured order. From the stack with no layer, which wasn't the check's zero, they were 0.20 V off. The measured values were interpolated or scaled from other doses, and the other elements and quantities are unchecked at this one. No measured shift was compared for Ca. Measured with Mg alone, in other stacks: −0.2 V (Ritzenthaler et al., ICICDT 2015) and −0.5 V (Sato et al., VLSI Symposium 2008), both at unknown doses.", "limits": "There is no silicon channel, gate metal or fixed charge, and the layer was put at the interface by hand. The potentials have no explicit long-range electrostatics. PET-MAD's energies favour large dipoles more than r²SCAN's do, so it probably exaggerates differences between layers. The slab's free faces can set its gap. The melt's height is fixed by an assumed volume for each oxide, which the added thickness mostly repeats.", "note": "This is one small glass. Its step scatters from glass to glass by 0.6 to 1.2 V, depending on the layer, so only the mean of many is a prediction. A state's shares are as the DFT code divides it among the atoms, and another division would give other shares.", "zero_of_the_shifts": "The blank only adds HfO₂ to HfO₂, which should shift nothing, yet its vacuum step lies 0.41 ± 0.05 V from that of the stack with no layer, for an unknown cause. So the zero of these shifts is unsure by about that much, and those from the blank were mostly more negative than the measured ones.", "threshold_shift_of_all_cells_V": {"mean": -1.0, "standard_error": 0.08, "cells": 127, "mean_from_the_stack_with_no_layer": -0.579}, "r2SCAN": {"vacuum_step_hafnia_less_silica_eV": -0.713, "slab_gap_eV": 4.437, "highest_filled_state_shares": {"Si": 0.0, "O": 0.91, "Hf": 0.02, "Ca": 0.05, "Mg": 0.02}, "lowest_empty_state_shares": {"Si": 0.0, "O": 0.39, "Hf": 0.61, "Ca": 0.0, "Mg": 0.0}, "threshold_shift_V": -0.892, "largest_force_left_eV_per_angstrom": 0.115, "dopants": {"Ca": {"effective_coordination_number": 5.3, "oxygen_bond_angstrom": 2.388, "share_of_its_oxygens_on_Si": 0.43, "share_of_its_oxygens_on_Hf": 0.71}, "Mg": {"effective_coordination_number": 4.38, "oxygen_bond_angstrom": 2.009, "share_of_its_oxygens_on_Si": 0.32, "share_of_its_oxygens_on_Hf": 0.68}}, "Si_O_Si_bridges": 41, "oxygens_on_one_Si": 14, "O_O_bonds": 0}, "structure_from_the_learned_potentials": {"cell_angstrom": [10.5, 10.5, 29.0], "elements": "Si Si Si O Si O Si O O O O Si Si Si Si O O Si O Si Si O O Si O Si O O Si O O Si O Si O Si Si O Si Si Si O O O O O O O O Si O O O O Si O O O O O O O O O O O O O O O O O O Hf Hf O O O O O O O O O Hf O O O O O O O O Hf O O O Hf O Hf O O Hf O Hf Hf Hf O O O Hf O O Hf Hf O O Hf O O Hf Hf O O O Hf Hf O O Hf Hf O Hf O O O O Hf Hf O O Hf O O O Ca O Mg Ca Mg Ca O Mg Ca O Mg O O Mg O Ca O O O O Mg Ca O", "tags": "101111000111011101011101101001101000010001110000010101001001000001010111211112112111222122212111221211221122222222112222112121111211212112121221111111111111111111111111", "positions_angstrom": [[0.088, 9.091, 11.564], [4.583, 10.281, 6.05], [4.528, 6.233, 10.428], [9.529, 10.237, 11.964], [5.916, 8.791, 15.24], [9.284, 5.044, 12.215], [7.96, 3.932, 8.436], [3.571, 0.845, 5.292], [2.392, 4.998, 7.554], [5.606, 4.854, 13.694], [5.745, 6.979, 9.578], [8.98, 6.625, 11.862], [2.43, 1.911, 5.809], [5.427, 3.778, 14.883], [4.454, 3.202, 10.291], [2.895, 0.597, 9.713], [4.439, 0.126, 7.653], [1.856, 3.241, 11.42], [9.932, 1.533, 7.309], [9.309, 3.694, 11.269], [8.452, 0.834, 11.368], [4.455, 6.863, 11.885], [4.771, 2.489, 8.831], [2.665, 0.274, 11.283], [5.041, 4.691, 10.413], [3.667, 1.329, 8.455], [3.146, 6.442, 9.631], [2.744, 3.464, 5.381], [8.448, 7.494, 6.607], [1.772, 5.588, 16.894], [1.964, 1.636, 11.94], [3.612, 7.319, 6.337], [10.234, 7.656, 12.337], [7.721, 10.218, 5.869], [0.664, 5.128, 5.689], [2.115, 6.365, 8.386], [6.062, 6.389, 8.076], [8.327, 3.955, 10.012], [2.249, 4.91, 5.93], [8.604, 1.15, 8.162], [9.87, 1.815, 5.705], [2.831, 3.378, 10.153], [0.051, 8.788, 9.977], [8.884, 6.797, 10.248], [9.361, 3.34, 5.368], [0.924, 1.578, 5.24], [7.606, 2.42, 7.977], [9.434, 7.773, 7.885], [8.337, 8.736, 5.567], [10.023, 7.424, 9.29], [4.711, 6.505, 7.216], [4.845, 2.342, 11.594], [7.852, 10.403, 7.481], [5.679, 9.498, 13.796], [9.651, 4.77, 6.111], [9.295, 4.494, 7.684], [0.684, 6.343, 9.096], [6.132, 10.405, 5.524], [3.072, 6.178, 5.281], [8.784, 2.327, 11.983], [4.128, 8.732, 5.751], [7.008, 7.414, 7.301], [8.808, 6.131, 5.777], [6.715, 4.896, 8.065], [2.352, 7.602, 7.347], [6.98, 0.35, 11.803], [8.712, 0.802, 5.125], [1.61, 9.598, 11.862], [2.51, 1.845, 7.436], [8.78, 0.879, 9.753], [7.613, 7.036, 12.528], [0.352, 3.469, 10.865], [8.723, 1.746, 23.801], [3.272, 6.772, 19.773], [8.593, 10.479, 19.742], [0.551, 3.883, 15.064], [4.308, 8.677, 20.059], [8.693, 3.497, 21.847], [6.494, 9.874, 16.349], [9.932, 0.202, 17.955], [1.038, 8.732, 23.875], [9.784, 8.888, 20.007], [7.604, 1.041, 18.3], [4.294, 3.71, 17.909], [4.847, 5.235, 22.331], [8.726, 8.739, 23.811], [8.69, 10.486, 21.855], [1.708, 10.22, 18.724], [5.967, 3.488, 22.035], [3.477, 1.739, 23.813], [8.696, 6.997, 21.845], [4.694, 1.718, 20.249], [0.723, 6.991, 22.045], [3.68, 3.44, 19.784], [3.829, 3.613, 15.17], [8.877, 1.91, 15.608], [3.478, 8.73, 23.801], [7.437, 6.988, 23.427], [3.657, 0.774, 14.3], [10.103, 5.243, 22.332], [7.402, 4.52, 18.946], [8.812, 5.548, 15.337], [7.431, 3.492, 23.427], [3.444, 6.968, 21.853], [9.436, 3.75, 16.033], [3.387, 0.146, 19.728], [10.103, 8.738, 22.344], [3.437, 10.492, 21.856], [3.438, 3.479, 21.847], [3.476, 5.226, 23.807], [10.103, 1.74, 22.339], [1.036, 1.741, 23.869], [1.033, 5.241, 23.865], [7.434, 10.49, 23.435], [5.256, 0.993, 13.054], [4.285, 6.872, 18.049], [0.715, 3.49, 22.049], [2.188, 10.486, 23.444], [6.287, 8.736, 23.859], [0.716, 10.488, 22.061], [0.82, 1.631, 18.393], [5.889, 5.158, 18.005], [6.282, 5.239, 23.856], [1.495, 8.433, 16.236], [8.723, 5.247, 23.798], [0.595, 5.564, 18.589], [5.545, 8.684, 18.202], [1.558, 7.406, 19.012], [9.816, 1.728, 20.126], [2.186, 6.982, 23.438], [0.357, 8.754, 17.779], [10.243, 3.601, 17.937], [4.846, 1.74, 22.337], [7.058, 9.116, 19.417], [6.284, 1.745, 23.86], [2.233, 2.004, 19.727], [2.814, 6.76, 14.402], [4.854, 8.734, 22.334], [8.314, 0.316, 16.634], [5.962, 10.489, 22.05], [2.012, 2.066, 16.844], [2.187, 3.486, 23.436], [5.969, 6.985, 22.036], [4.789, 5.243, 20.148], [6.273, 4.393, 16.151], [4.38, 1.333, 16.403], [2.325, 4.138, 12.649], [8.309, 7.201, 16.458], [8.28, 6.989, 19.649], [3.733, 5.516, 13.265], [3.11, 8.977, 14.032], [4.502, 8.483, 15.969], [3.024, 7.16, 16.389], [0.722, 6.212, 14.868], [6.804, 7.0, 17.801], [7.188, 5.932, 14.135], [4.49, 10.424, 18.12], [2.254, 4.952, 19.655], [8.868, 3.55, 19.795], [9.921, 5.236, 20.207], [6.081, 8.541, 11.749], [4.041, 10.189, 11.873], [5.937, 2.251, 14.529], [9.781, 6.887, 17.825], [6.874, 7.538, 15.121], [2.679, 3.933, 16.69], [2.027, 2.378, 14.292], [9.173, 8.984, 16.422]]}, "structure_after_r2SCAN": {"cell_angstrom": [10.5, 10.5, 29.0], "elements": "Si Si Si O Si O Si O O O O Si Si Si Si O O Si O Si Si O O Si O Si O O Si O O Si O Si O Si Si O Si Si Si O O O O O O O O Si O O O O Si O O O O O O O O O O O O O O O O O O Hf Hf O O O O O O O O O Hf O O O O O O O O Hf O O O Hf O Hf O O Hf O Hf Hf Hf O O O Hf O O Hf Hf O O Hf O O Hf Hf O O O Hf Hf O O Hf Hf O Hf O O O O Hf Hf O O Hf O O O Ca O Mg Ca Mg Ca O Mg Ca O Mg O O Mg O Ca O O O O Mg Ca O", "tags": "101111000111011101011101101001101000010001110000010101001001000001010111211112112111222122212111221211221122222222112222112121111211212112121221111111111111111111111111", "positions_angstrom": [[0.098, 9.13, 11.553], [4.583, 10.281, 6.05], [4.537, 6.279, 10.411], [9.516, 10.255, 11.958], [6.002, 9.009, 15.244], [9.23, 5.094, 12.223], [7.96, 3.932, 8.436], [3.571, 0.845, 5.292], [2.392, 4.998, 7.554], [5.688, 5.033, 13.66], [5.75, 7.016, 9.555], [8.977, 6.681, 11.866], [2.43, 1.911, 5.809], [5.513, 3.965, 14.85], [4.446, 3.253, 10.262], [2.897, 0.625, 9.723], [4.439, 0.126, 7.653], [1.876, 3.339, 11.416], [9.932, 1.533, 7.309], [9.311, 3.748, 11.274], [8.469, 0.876, 11.355], [4.477, 6.936, 11.85], [4.771, 2.489, 8.831], [2.663, 0.361, 11.308], [5.045, 4.738, 10.36], [3.667, 1.329, 8.455], [3.147, 6.468, 9.623], [2.744, 3.464, 5.381], [8.448, 7.494, 6.607], [1.884, 5.816, 16.869], [1.977, 1.736, 11.941], [3.612, 7.319, 6.337], [10.264, 7.687, 12.321], [7.721, 10.218, 5.869], [0.664, 5.128, 5.689], [2.115, 6.365, 8.386], [6.062, 6.389, 8.076], [8.333, 3.967, 10.006], [2.249, 4.91, 5.93], [8.604, 1.15, 8.162], [9.87, 1.815, 5.705], [2.828, 3.436, 10.127], [0.061, 8.81, 9.968], [8.89, 6.826, 10.251], [9.361, 3.34, 5.368], [0.924, 1.578, 5.24], [7.606, 2.42, 7.977], [9.434, 7.773, 7.885], [8.337, 8.736, 5.567], [10.03, 7.44, 9.293], [4.711, 6.505, 7.216], [4.848, 2.429, 11.578], [7.852, 10.403, 7.481], [5.739, 9.671, 13.789], [9.651, 4.77, 6.111], [9.295, 4.494, 7.684], [0.683, 6.353, 9.091], [6.132, 10.405, 5.524], [3.072, 6.178, 5.281], [8.827, 2.358, 11.972], [4.128, 8.732, 5.751], [7.008, 7.414, 7.301], [8.808, 6.131, 5.777], [6.715, 4.896, 8.065], [2.352, 7.602, 7.347], [6.981, 0.437, 11.761], [8.712, 0.802, 5.125], [1.599, 9.685, 11.853], [2.51, 1.845, 7.436], [8.809, 0.892, 9.744], [7.633, 7.162, 12.53], [0.365, 3.578, 10.89], [8.868, 2.028, 23.781], [3.402, 7.039, 19.759], [8.734, 10.745, 19.721], [0.628, 4.11, 15.044], [4.448, 8.947, 20.039], [8.837, 3.779, 21.826], [6.606, 10.106, 16.323], [10.054, 0.466, 17.924], [1.183, 9.014, 23.854], [9.932, 9.161, 19.966], [7.732, 1.294, 18.278], [4.401, 3.964, 17.883], [4.992, 5.516, 22.311], [8.871, 9.02, 23.79], [8.835, 10.767, 21.834], [1.841, 10.493, 18.702], [6.112, 3.77, 22.014], [3.622, 2.021, 23.793], [8.84, 7.278, 21.825], [4.829, 1.997, 20.226], [0.867, 7.272, 22.025], [3.808, 3.713, 19.767], [3.911, 3.821, 15.133], [8.964, 2.16, 15.591], [3.623, 9.011, 23.781], [7.581, 7.269, 23.407], [3.71, 0.968, 14.314], [10.248, 5.524, 22.312], [7.539, 4.76, 18.889], [8.906, 5.783, 15.348], [7.576, 3.774, 23.407], [3.588, 7.25, 21.833], [9.536, 3.984, 16.034], [3.525, 0.424, 19.707], [10.248, 9.019, 22.324], [3.582, 10.773, 21.836], [3.583, 3.76, 21.827], [3.621, 5.507, 23.787], [10.248, 2.022, 22.319], [1.181, 2.022, 23.849], [1.178, 5.522, 23.845], [7.579, 10.771, 23.415], [5.293, 1.129, 13.06], [4.408, 7.118, 18.038], [0.86, 3.772, 22.028], [2.332, 10.768, 23.424], [6.432, 9.017, 23.838], [0.861, 10.769, 22.041], [0.938, 1.888, 18.378], [6.011, 5.404, 17.988], [6.427, 5.52, 23.836], [1.62, 8.688, 16.202], [8.868, 5.528, 23.778], [0.731, 5.825, 18.572], [5.671, 8.938, 18.214], [1.705, 7.671, 18.971], [9.958, 1.999, 20.102], [2.331, 7.264, 23.418], [0.489, 9.022, 17.757], [10.382, 3.857, 17.918], [4.991, 2.021, 22.317], [7.202, 9.368, 19.404], [6.429, 2.027, 23.84], [2.373, 2.281, 19.678], [2.912, 6.946, 14.407], [4.999, 9.015, 22.314], [8.42, 0.565, 16.615], [6.107, 10.771, 22.03], [2.112, 2.296, 16.805], [2.332, 3.768, 23.416], [6.113, 7.266, 22.016], [4.937, 5.509, 20.113], [6.354, 4.609, 16.113], [4.457, 1.569, 16.395], [2.384, 4.254, 12.62], [8.427, 7.46, 16.452], [8.431, 7.254, 19.632], [3.778, 5.654, 13.273], [3.11, 9.186, 14.138], [4.59, 8.719, 15.982], [3.133, 7.369, 16.403], [0.82, 6.424, 14.868], [6.925, 7.246, 17.808], [7.244, 6.118, 14.19], [4.624, 10.681, 18.108], [2.388, 5.229, 19.644], [9.005, 3.824, 19.785], [10.051, 5.509, 20.184], [6.066, 8.639, 11.756], [4.033, 10.298, 11.932], [6.002, 2.43, 14.503], [9.916, 7.143, 17.804], [6.955, 7.751, 15.131], [2.794, 4.16, 16.674], [2.082, 2.563, 14.316], [9.286, 9.239, 16.418]]}, "run_times": ["melt and quench of 2 cells with the learned potential PET-MAD, 64 runs (168 atoms): 3,122 to 6,261 s each on 4 vCPUs (AMD EPYC, Intel Xeon).", "r²SCAN relaxation, 127 runs (168 atoms): 114 to 1,164 s each on 16 vCPUs (AMD EPYC, Intel Xeon).", "HSE06 single point, 4 runs (168 atoms): 612 to 856 s each on 16 vCPUs (AMD EPYC, Intel Xeon)."]}